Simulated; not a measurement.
{"formula": "Sr2ZnSn3", "space_group": "P6_3/mmc", "property": "optical response and colour of a metal", "method": {"name": "r²SCAN", "program": "dft", "known_error": "In our tests on 21 metals, its reflectance near 633 nm missed the measured one by 4 percentage points in the median, but by 19 to 28 in copper, TiN and AuAl₂, and in an earlier test by 38 in VN."}, "notes": ["The spectrum is that of independent particles, without local fields or spin–orbit coupling. The free electrons' damping isn't calculated, but taken as 0.1 eV. The transitions between bands are smeared by 0.1 eV, and their lifetimes, which would smooth peaks and dips, are left out.", "A reflectance is a flat surface's at normal incidence, and the colour is that of its mirror reflection in daylight. They and ε are means over polarisations. The film is free-standing and has that mean ε, and the sunlight is AM1.5G. The sphere is far smaller than the wavelength, and a value for a range is a mean over photon energy."], "caution": "Some of these results are doubtful; see the notes after them.", "structure": {"cell": {"a": 4.614, "c": 19.818}, "sites": [["Sr", "4e", 0, 0, 0.1352], ["Zn", "2c", "1/3", "2/3", 0.25], ["Sn", "2d", "1/3", "2/3", 0.75], ["Sn", "4f", "1/3", "2/3", 0.0303]], "relaxed_in": "r²SCAN", "starting_structure": "a calculated one, made by putting other elements into a structure from the Materials Project or the Crystallography Open Database and relaxing it with the learned potential PET-OMat"}, "values": {"unscreened_plasma_energy_of_free_electrons_eV": null, "polarisation_of_plasmon_and_onset": "none, as they are those of the mean ε", "lowest_plasmon_eV": null, "interband_onset_eV": null, "reflectance_percent": {"450 nm": 55, "550 nm": 54, "633 nm": 55, "650 nm": 55}, "permittivity_at_633_nm": {"ε1": 16, "ε2": 30}, "interband_ε2": {"0.5 eV": 2.9, "0.75 eV": 3.2, "1 eV": 4.7, "1.25 eV": 10, "1.5 eV": 20, "2 eV": 30, "3 eV": 18, "5 eV": 5.5}, "colour_CIELAB": {"L*": 79, "a*": 1, "b*": 0, "C*": 1}, "sunlight_absorbed_by_an_opaque_piece_percent": 50, "daylight_through_a_10_nm_film_percent": 17, "width_of_hyperbolic_range_eV": 0.0, "absorption_of_a_small_sphere_in_water_um2_per_um3": {"400 to 700 nm": 11, "700 to 1350 nm": 1.9}, "mean_interband_ε2_from_800_to_2500_nm": 8.0}, "ground_state": {"method": "r²SCAN", "program": "dft", "energy_above_hull_meV_per_atom": 0, "magnetic_order": "none"}, "notes_on_the_results": {"notes": ["In this method it is a semimetal, whose few free carriers depend on how the Fermi level is smeared. Their plasma energy comes out about 1.0 eV (1.0 across c and 1.1 along c), which is too rough to count as a value, and the plasmon gets none either.", "Up to 8 eV, the mean ε₂ of the transitions between bands has a local peak of 30 at 2.0 eV. It is already over 1 at 0.3 eV, the lowest energy that is looked at, so no onset is given.", "The absorption of a small sphere of it in water has no strong, clear peak between 0.5 and 5 eV, but rises to 101 μm² per μm³ by 5 eV. The sphere's plasmon needs ε₁ near −3.5 and a small ε₂.", "From 3.85 eV to 5.19 eV, ε₁ is negative for one polarisation and positive for another, and that is the widest of several such stretches. But to count as hyperbolic it has to be larger in size than ε₂ in both, and no such range is 0.05 eV wide. Within that stretch it comes nearest at 4.20 eV, where ε is −7.2 + 7.5i across c and 2.4 + 6.5i along c."]}, "run_times": {"this_property": ["r²SCAN single point with independent-particle optics (12 atoms, 300 k-points, 194 bands, k·p interpolation between the k-points): 2.8 min on 4 vCPUs (AMD EPYC)."]}}